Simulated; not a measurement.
{"formula": "La3Y2Ir2", "space_group": "C2/m", "property": "Bader charges", "method": {"name": "r²SCAN, with Bader's analysis of the density", "program": "our DFT code", "known_error": "In our tests on over 100 crystals, our DFT code's and VASP's mean charges of an element differed by 0.01 e in the median, and by about 0.3 e at most, in perchlorates, where our DFT code's match a calculation with all the electrons."}, "notes": ["A Bader charge is not an oxidation state: in a salt it's usually smaller, and in an alloy it also counts how the atoms share the space.", "Our own script averages the atoms' charges, and gives any maximum of the density on a bond between two like atoms of a non-metal or metalloid to those atoms.", "Electrons between the atoms, as in an electride, count as an atom's unless the density has a maximum there.", "The values leave out spin–orbit coupling."], "structure": {"cell": {"a": 12.491, "b": 3.965, "c": 9.164, "beta": 115.52}, "sites": [["La", "2a", 0, 0, 0], ["La", "4i", 0.1138, 0, 0.4235], ["Y", "4i", 0.3213, 0, 0.1867], ["Ir", "4i", 0.3151, 0, 0.755]], "relaxed_in": "r²SCAN", "starting_structure": "a calculated one from the Alexandria database"}, "values": {"mean_charges_e": {"La": 0.92, "Y": 1.16, "Ir": -2.53}, "mean_basin_volumes_Å3": {"La": 28.3, "Y": 23.3, "Ir": 36.7}}, "ground_state": {"method": "r²SCAN", "program": "our DFT code", "energy_above_hull_meV_per_atom": 57, "magnetic_order": "none"}, "run_times": {"this_property": ["Our DFT code, r²SCAN single point with Bader charges (7 atoms, 432 k-points): 12 s on 16 vCPUs (AMD EPYC)."]}}